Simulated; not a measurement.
{"material": "amorphous Ga₅₃Sn₃₆Zn₁₁ oxide", "family": "amorphous oxide semiconductors", "design": {"base": "Ga", "second": "Sn", "second_percent": 36, "third": "Zn", "third_percent": 11, "fourth": null, "fourth_percent": 0}, "nominal_atomic_percent": {"Ga": 20.19, "O": 61.9, "Sn": 13.71, "Zn": 4.19}, "method": "The learned potential PET-MAD-S 1.6 cooled 6 melts of about 99 atoms (starting temperature 3300 to 3600 K) at 72 to 80 K/ps, with its pressure corrected to DFT's, to 45% of their starting temperature, and then to 300 K in a few ps. r²SCAN+rVV10 then relaxed each glass's atoms and volume at 0 K. Springs kept the hot anions from pairing. So fast a quench leaves more disorder than a real glass has, and the composition may really crystallise or unmix. VASP then calculated the cells in r²SCAN+rVV10 at one k-point, without spin. A cell counts as relaxed if no force is over 0.15 eV/Å. A learned potential proposes how the ions follow a strain or a field, and directions in which it slides are pinned. That can leave one cell's modulus a fifth too high. The moduli are Voigt's averages, an upper bound. Neighbours are counted within 1.32 times the cation's usual distance to its three nearest anions, and their means are over the cations. The mean bond length averages each kind of bond's median. The formation energy is from the elements' crystals and molecules, whose runs had their own cutoff and k-meshes, with no correction. The electrons' responses are plain r²SCAN's. ε∞ is from our DFT code, by perturbation theory on a 3×3×3 mesh, with the cells as VASP had relaxed them. The ions' part of κ is VASP's, with Born charges from a finite field at one k-point. The spectrum is VASP's, of independent electrons on a 3×3×3 mesh, with the empty bands raised by HSE06's shift. Tauc's line is fitted where α is 30,000 to 200,000 per cm, and no gap is given where it ends well below the cells' lowest transitions. The index is at 633 nm, from our DFT code's ε∞, with that spectrum's dispersion.", "check_against_measurements": {"summary": "Against measurements on dense films and bulk glasses of oxides and oxynitrides, this method's mean error, and its root-mean-square error in a change, were: density 1% low and 5% (45 cases); Young's modulus 18% low and 21% (29 cases); index 1% high and 3% (34 cases); dielectric constant κ 3% low and 37% (76 cases); Tauc gap 13% low and 23% (31 cases, and 1 with no value). Over amorphous materials of all sorts, they were 1% high and 2% for 50 bond lengths, and 1% high and 13% for 53 coordination numbers. No formation energy or thermal conductivity was compared. Those cases had ε∞ from VASP's finite field at one k-point, so the index and κ with our DFT code's ε∞ haven't been compared with measurements.", "properties": {"density": {"bar": "met", "least_change_taken_as_resolved": "12%"}, "Young's modulus": {"bar": "missed, with an error in a change of 21% (23% among films), against a bar of 11% and 64% for predicting no change", "least_change_taken_as_resolved": "26%"}, "refractive index": {"bar": "missed, with an error in a change of 4.1% among films, against a bar of 3.5% and 19% for predicting no change", "least_change_taken_as_resolved": "7%"}, "dielectric constant κ": {"bar": "missed, with an error in a change of 37% (45% among films), against a bar of 15% and 90% for predicting no change", "least_change_taken_as_resolved": "57%"}, "mean bond length": {"bar": "missed, with an error in a change of 2.7% among films, against a bar of 2% and 22% for predicting no change", "least_change_taken_as_resolved": "4%"}, "mean coordination number": {"bar": "missed, with an error in a change of 13% (15% among films), against a bar of 10% and 69% for predicting no change", "least_change_taken_as_resolved": "17%"}}}, "density_g_per_cm3": {"mean": 5.907, "standard_error": 0.042, "cells": 6}, "youngs_modulus_gpa": {"mean": 126.581, "standard_error": 4.687, "cells": 5}, "refractive_index": {"mean": 2.024, "standard_error": 0.004, "cells": 4}, "static_dielectric_constant": {"mean": 13.804, "standard_error": 0.545, "cells": 4}, "mean_coordination": {"mean": 5.106, "standard_error": 0.032, "cells": 6}, "mean_bond_length_angstrom": {"mean": 1.982, "standard_error": 0.001, "cells": 6}, "formation_energy_ev_per_atom": {"mean": -1.855, "standard_error": 0.003, "cells": 6}, "reuss_lower_bound_on_youngs_modulus_gpa": 115.549, "neighbours": {"Ga": {"O": {"number": 4.733, "median_distance_angstrom": 1.905}}, "O": {"Ga": {"number": 1.539, "median_distance_angstrom": 1.905}, "Sn": {"number": 1.276, "median_distance_angstrom": 2.061}, "Zn": {"number": 0.325, "median_distance_angstrom": 2.032}}, "Sn": {"O": {"number": 5.744, "median_distance_angstrom": 2.061}}, "Zn": {"O": {"number": 4.8, "median_distance_angstrom": 2.032}}}, "notes_on_the_results": {"remarks": ["Cell 3 gave no elastic constants. They came out unstable, which this method's noise can cause.", "HSE06's highest filled and lowest empty levels at Γ, which may be a defect's, lie 2.85, 2.60, 2.85, 2.83 eV apart in the cells. It puts the six levels on each side of the gap 1.19 eV further apart, on average, than r²SCAN does.", "No Tauc gap is given, since the fitted line ends below the cells' lowest transitions.", "The cells' own indices are 2.028, 2.024, 2.031, 2.012, and those cells' mean density is 5.850 g/cm³."]}, "run_times": ["r²SCAN response to a field in our DFT code, 4 runs (97 to 100 atoms): 27 to 31 s each on one H100."]}